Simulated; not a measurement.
{"formula": "Y3PdAu2", "space_group": "P4/mmm", "property": "electric field gradients and quadrupole couplings", "method": {"name": "r²SCAN", "program": "our DFT code", "known_error": "These runs use's own PAW data, which differ from the ground state's."}, "notes": ["The gradients are for atoms at rest. Vzz is the tensor's principal value of largest size. A coupling is the size of eQVzz/h, for the isotope's tabulated quadrupole moment Q (Stone, IAEA, INDC(NDS)-0833, 2021). A site's number counts its element's sites in the structure's order.", "Spin–orbit coupling is left out, which can move the gradients at and beside Au. In our tests it moved some heavy elements' by next to nothing, and Bi's in Bi₂Se₃ by over half."], "caution": "Some of these results are doubtful; see the notes after them.", "structure": {"cell": {"a": 3.555, "c": 10.686}, "sites": [["Y", "1a", 0, 0, 0], ["Y", "2g", 0, 0, 0.3382], ["Pd", "1d", 0.5, 0.5, 0.5], ["Au", "2h", 0.5, 0.5, 0.1699]], "relaxed_in": "r²SCAN", "starting_structure": "a calculated one from the Alexandria database"}, "values": {"sites": {"Y1": {"Vzz_1e21_V_per_m2": null}, "Y2": {"Vzz_1e21_V_per_m2": 0.41, "asymmetry": 0.0}, "Pd": {"Vzz_1e21_V_per_m2": -0.34, "asymmetry": 0.0, "isotope": "105Pd", "quadrupole_coupling_size_MHz": 5.44, "highest_NQR_line_MHz": 1.63}, "Au": {"Vzz_1e21_V_per_m2": -0.78, "asymmetry": 0.0, "Vzz_axis": "along c", "isotope": "197Au", "quadrupole_coupling_size_MHz": 10.3, "highest_NQR_line_MHz": 5.17}}}, "ground_state": {"method": "r²SCAN", "program": "our DFT code", "energy_above_hull_meV_per_atom": 45, "magnetic_order": "none"}, "notes_on_the_results": {"notes": ["In 10²¹ V/m², Vzz comes out as −0.35 (asymmetry 0.00) at Y1. That isn't given as a value, since it changes much with the k-points.", "At Au, a coarser mesh of k-points changes the gradient by 8%.", "By Löwdin's projections in our DFT code, Au's d orbitals hold 9.60 electrons, and dxy + dx²−y² − (dxz + dyz)/2 − dz² is 0.00, with z along the axis of Vzz. These counts move charge from anions to cations, so they compare only between sites with like neighbours, and to about 0.03 electron. A positive imbalance makes Vzz more positive, but uneven p orbitals, which aren't counted, often outweigh it.", "The gradient at Pd is what is left of large parts that cancel. In our repeats of gradients over 0.3 × 10²¹ V/m² that passed our other checks, our DFT code's and VASP's sizes differed by over a quarter at 3 of 36 sites of Pd.", "The gradient at Au is less sure than the known error says. Those of linear gold(I) were 11 to 38% too small, and those of square-planar gold(III) up to 1.9 mm/s off, most of all where the measured one is near zero.", "At Y2 and Pd, a coarser mesh of k-points may change the gradient by up to a quarter, or by 0.04 × 10²¹ V/m² where it is small."]}, "run_times": {"this_property": ["Our DFT code, r²SCAN single point with electric field gradients (6 atoms, 2,890 k-points): 46 s on 4 vCPUs (Intel Xeon).", "Our DFT code, r²SCAN single point with electric field gradients on a coarser k-mesh as a check (6 atoms, 1,296 k-points): 39 s on 4 vCPUs (Intel Xeon).", "Our DFT code, r²SCAN single point (6 atoms, 726 k-points): 13 s on 4 vCPUs (AMD EPYC).", "Together these used 6.5 vCPU-minutes."]}}